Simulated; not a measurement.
{"fragment": "H", "formula": "H", "covered_by": "PF3*, 5 in the cell, or 3.7 a nm²", "face": "Mo₃Si(110)", "about": "Part of a network of reactions for the thermal atomic layer deposition of Mo3Si on itself. The slab was cut from the crystal at rev-vdW-DF2's lattice (a = 4.891 Å), and is 6.7 Å thick, with its lowest 44% of atoms held and Si outermost. In rev-vdW-DF2 it had the lowest surface energy of 15 endings of 5 low-index faces that aren't polar, each in its smallest cell, at chemical potentials midway between those of the film's equilibria with its two neighbouring solids. In rev-vdW-DF2's tests of this slab with Cl, CO and an adatom, a finer k-mesh than the energies' moved an energy of adsorption by up to 0.008 eV (0.5%), a wider cell (where the site was the same) by 0.005 eV (0.3%), and more held layers by 0.05 eV (3.1%), where the percentages are of those energies' mean size.", "method": "Plane-wave PAW DFT in our DFT code. rev-vdW-DF2 made the structures and vibrations, from starts that learned potentials proposed, and r²SCAN+rVV10, optB88-vdW and RPBE are single points on those structures. optB88-vdW is close kin to rev-vdW-DF2, so their agreement shows little. RPBE has no dispersion, so it binds large fragments too weakly, to the slab and to each other. A star marks what is adsorbed. Energies are electronic, with no zero-point energy unless they say so. PET-MAD ran with D3 dispersion. The slab is Mo48Si24, with its lowest 32 atoms held, in a cell of 1.35 nm² by 22.5 Å, with a dipole correction. Its k-mesh is 2×2 shifted for structures and 3×3 shifted for energies, which are extrapolated from a Gaussian smearing of 0.2 eV. Each energy had a search for lower electronic states. rev-vdW-DF2's also tested for a magnet, and the other methods have spin only where it found one. In a bond or a structure the slab's atoms are marked (s) and the layer's (l), and z is from the slab's highest atom under the layer alone. Atoms count as bonded within 1.22 times the sum of their covalent radii plus 0.1 Å, and hollows of different stacking aren't told apart. Wavenumbers are with the slab held still, so by the reduced mass the stretch of a bond to one of its atoms is too low, by up to about half where that atom is much the lighter. The layer is held still too, so the stretch of a heavy atom's bond to one of its light atoms can be several times too low. The layer's copies are spectators, and whatever the equation names is added to them. Every structure has that same count, which stay whole on the slab but are arranged anew, and its energy is taken against the layer alone, as its own search arranged it, which needn't be the lowest way. What is added can squeeze the spectators into the rest of a small cell, which can cost more than on a wide face at this coverage. Only a metal atom that is added, bare or in a complex, may bond to spectators, and not if one of its ligands is their like. Any other bond to one counts as another species, and so as another step. Whether such a layer would form, or last at a process's temperature, isn't tested here.", "the_layer_alone_in_rev-vdW-DF2": {"copies_by_their_bonds": {"P to 1 Mo": 5}}, "known_errors": ["Against 9 binding energies of H, O and small molecules on Ru, Rh and Ir, derived from measurements, the mean absolute error was 0.33 eV (29% of the mean size) in rev-vdW-DF2, 0.49 (43%) in r²SCAN+rVV10, 0.33 (29%) in optB88-vdW and 0.29 (25%) in RPBE. In rev-vdW-DF2, all of them were too strong. RPBE's error is mostly that of NH₃ and two alkanes, which it binds too weakly or not at all. In rev-vdW-DF2, 7 differences between them of over 0.2 eV (0.61 on average) were 25% off, and 100% had the right sign. So rev-vdW-DF2 missed our pass mark (0.2 eV and 25%, with differences under 50% off and 85% right in sign). Trends between faces are barely tested. No measured case had a halogen, a precursor or a large ligand, or was on Mo or a compound.", "That check is of clean faces. Among spectators only two values were checked, water's binding among O on Ru and CO's barrier to burning among O on Rh (with 0.44 of a layer, against the measured 0.5), and the mean absolute error was 0.18 eV (20% of the mean size) in rev-vdW-DF2, 0.33 (37%) in r²SCAN+rVV10, 0.18 (21%) in optB88-vdW and 0.27 (30%) in RPBE. These are too few for a pass.", "A lower arrangement may exist. A fragment that is no step's reactant has seldom had such a start.", "Of 161 random states and tops on covered faces, a search twice as long from another seed found one lower by over 0.1 eV for 29 (18%), by 1.12 eV at most, and only a higher one for 25. It found one for 1 of the 2 that had none.", "In 14 random cases with no spin in the narrower cells, VASP's r²SCAN+rVV10 gave the saddles' heights over their two ends within 0.008 eV of this program's on average (1.0% of their mean size), and 0.04 eV at worst."], "search": "The learned potential PET-MAD relaxed 64 starts, and then 32 changes to the lowest. Some were set aside, as a spectator broke up (6 starts). Another learned potential relaxed the lowest again. DFT relaxed 5 of the proposed structures.", "reaction": "0.5 H2(g) → H*", "its_energy_eV": {"covered": {"rev-vdW-DF2": -0.16, "r²SCAN+rVV10": -0.19, "optB88-vdW": -0.17, "RPBE": 0.01, "range": "0.20 eV, 151% of their mean size (0.03 eV without RPBE)", "signs": "too near zero to tell"}, "clean": {"rev-vdW-DF2": -0.09, "r²SCAN+rVV10": -0.14, "optB88-vdW": -0.02, "RPBE": 0.07}}, "rise_from_the_clean_face_eV": {"rev-vdW-DF2": -0.07, "r²SCAN+rVV10": -0.05, "optB88-vdW": -0.14, "RPBE": -0.06, "range": "0.09 eV, of values near zero (0.09 eV without RPBE)", "signs": "agree"}, "in_rev-vdW-DF2": {"bonded": "H to 1 Mo", "bonded_on_the_clean_face": "H to 3 Mo", "bonds_to_the_slab_Å": {"H1–Mo(s)": [1.72]}, "bader_charge_e": -0.28, "work_function_eV": {"the_layer_alone": 5.36, "with_it": 5.39}, "wavenumbers_cm-1": "496 501 1791", "to_the_nearest_spectators_Å": ["H1–F(l) 2.68", "H1–F(l) 2.68", "H1–F(l) 4.00"], "structure_Å": "H1 0.00 0.00 1.22; Mo(s) -0.04 -0.05 -0.51; F(l) -0.27 2.07 2.90; F(l) 2.04 0.44 2.90; F(l) 2.78 -2.37 2.85"}, "run_times": ["a search for a fragment's layers with the learned potential PET-MAD (120 atoms): 2,661 s on 16 vCPUs (AMD EPYC).", "anneals by molecular dynamics, and relaxations with a learned potential, and not DFT (92 atoms): 115 s on one shared H100.", "relaxations with a learned potential, and not DFT, 2 runs (92 to 93 atoms): 2 s each on one shared H100.", "rev-vdW-DF2 relaxation of a slab in our DFT code, 9 runs (92 to 93 atoms): 71 to 186 s each on 16 vCPUs (AMD EPYC, Intel Xeon).", "rev-vdW-DF2 single point on a slab in our DFT code, with a search for lower electronic states, 4 runs (92 to 93 atoms): 21 to 786 s each on 16 vCPUs (AMD EPYC, Intel Xeon).", "a search for a fragment's poses with the learned potential PET-MAD (73 atoms): 51 s on 16 vCPUs (AMD EPYC).", "a search for a fragment's poses among spectators with the learned potential PET-MAD (93 atoms): 387 s on 16 vCPUs (Intel Xeon).", "r²SCAN+rVV10 single point on a slab in our DFT code, with a search for lower electronic states, 2 runs (92 to 93 atoms): 156 to 239 s each on 16 vCPUs (AMD EPYC).", "optB88-vdW single point on a slab in our DFT code, with a search for lower electronic states, 2 runs (92 to 93 atoms): 56 to 75 s each on 16 vCPUs (AMD EPYC).", "RPBE single point on a slab in our DFT code, with a search for lower electronic states, 2 runs (92 to 93 atoms): 40 to 72 s each on 16 vCPUs (AMD EPYC).", "rev-vdW-DF2 force constants of an adsorbate by finite differences in our DFT code (93 atoms): 94 s on 16 vCPUs (AMD EPYC)."]}